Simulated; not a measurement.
{"material": "amorphous TeO₂", "defect": "interstitial K", "method": "These results are calculated by density functional theory, in the hybrid HSE06 unless a key names another functional. The film is modelled by 6 periodic cells, with no surface, which were chosen from 8 for a low energy and a wide gap. First the learned potential PET-MAD-S 1.6 quenched them from the melt at about 50 K/ps, with springs to keep hot anions from pairing. r²SCAN then aged each by keeping whichever of over 100 local disturbances lowered it, and r²SCAN+rVV10 relaxed it to zero stress. Plain r²SCAN then relaxed its atoms once more. Each site is a random hollow of a cell. The film only relaxes about the defect, and isn't melted or annealed with it, so an impurity that was there during growth may be bonded otherwise. The search can move the defect by a bond or more, and to another place at each charge. Our plane-wave PAW DFT code relaxed each charge at fixed volume and spin, first in r²SCAN (500 eV) from distorted starts and from the neighbouring charges' structures, and then in HSE06 (450 eV) from the best of those, at Γ. Spin–orbit coupling and zero-point motion are left out. Charged cells have Kumagai and Oba's correction, and vertical levels that of Gake et al., both in our own code, with the film's dielectric constants from perturbation theory in r²SCAN, at Γ in one to three of its cells.", "known_error": "In our tests, mostly on vacancies, H and main-group guests in oxides and nitrides, a site's thermodynamic level in HSE06 moved by 0.05 eV in VASP at the same structures (root mean square), by 0.2 in a cell four times as large, and by 0.2 with 60% more starts, which moved a mean of six sites by 0.1. Most hardly moved, and a few by 1 eV or more. Those starts moved HSE06's vertical levels by 0.4 eV, and formation energies in both HSE06 and r²SCAN by 0.2, apart from two sites in Si₃N₄. Where we compared them, HSE06's gaps of such cells lay from about 1.5 eV under measured ones (SiO₂ and AlN) to about 1 over (Nb₂O₅), so whether a level near an edge is in a real film's gap isn't settled.", "check_against_measurements": "In HSE06, eleven vertical levels in amorphous oxides were 0.9 eV from measured absorption, photoemission and detrapping energies (root mean square), which misses our bar of 0.6, though an absorption also has the attraction that these leave out. The error in a change was 1.2 eV, against 2.1 for predicting none. HSE06's thermodynamic levels in two silicate glasses failed against redox potentials in melts: under 80% of pairs were in order, and changes were worse than predicting none. A melt compensates each charge and these cells don't, and the errors follow the defect's charge, by about 1 eV for each unit.", "definitions": "A level is the Fermi level at which two relaxed charges are equal in energy, whatever barrier lies between them. A vertical level keeps the atoms of its first charge, and has no attraction between electron and hole. Each method's edges are its own highest filled and lowest empty levels of the same cell with nothing added. They can be tail states, and they and the film's own traps can lie on the miscoordinated atoms that a fast quench leaves. U is the level at which a charge gains an electron less that at which it loses one. It is given only at sites where every carrier is on or beside the defect, and the spin on the K changes in both steps with no bond between anions made or broken, so its mean needn't be the difference of the mean levels. A carrier counts as spread if under about half of it lies in a sphere of 15 atoms' volume. So small a cell can't hold a shallow, hydrogen-like state. A state with no unpaired electron is spin-restricted. Each method has its own state of each charge, which is the lowest that it found, except that one with a spread carrier has to be 0.7 eV lower to count, and one with a carrier trapped elsewhere 0.5 eV. Charges that weren't tried can be lower, as the film itself can trap further carriers. A bond is any contact within 0.45 Å of the covalent radii's sum that no third atom bridges at over 80°. Formation energies have the Fermi level at the method's own valence edge, and exchange atoms with bcc K. They leave out what the glass itself gained, where undoing the defect shows a gain. If the K held all the change, its formal valence would be the charge. An atom's spin or share is that in its Voronoi cell.", "charges_tried": ["+1", "0"], "site": "5 of 6", "place_angstrom": [6.97, 8.06, 8.37], "the_host_cells_atoms_by_number_of_bonds_in_r2scan": {"O": {"1": 1, "2": 65, "3": 2}, "Te": {"3": 4, "4": 25, "5": 5}}, "structure_before_relaxing_made_from_the_r2scan_host": {"lattice_angstrom": [[12.574, 0.032, -0.291], [0.032, 11.665, -0.038], [-0.258, -0.028, 11.181]], "positions_angstrom": {"O1": [0.52, 10.68, 10.92], "O2": [9.91, 9.44, 11.04], "O3": [12.0, 6.35, 7.0], "O4": [8.89, 9.52, 8.34], "O5": [4.93, 3.18, 3.25], "O6": [6.46, -0.12, 7.55], "O7": [4.6, 9.56, 8.52], "O8": [0.68, 1.21, 1.85], "O9": [9.01, 0.64, 2.84], "O10": [11.09, 11.69, 1.12], "O11": [9.61, 11.72, 9.86], "O12": [6.36, 7.55, 6.19], "O13": [-0.22, 10.76, 5.29], "O14": [4.66, 12.08, 9.46], "O15": [1.42, 6.63, 9.07], "O16": [10.98, 7.54, 3.97], "O17": [11.36, 1.47, 5.53], "O18": [5.61, 6.87, 1.09], "O19": [7.03, 4.69, 2.58], "O20": [1.68, 0.6, 4.21], "O21": [7.21, 0.38, 4.92], "O22": [8.12, 9.42, 5.86], "O23": [4.59, 0.65, 3.87], "O24": [3.28, 0.11, 6.55], "O25": [2.53, 8.53, 4.22], "O26": [6.28, 4.88, 5.24], "O27": [0.02, 3.37, 7.54], "O28": [4.79, 9.3, 2.68], "O29": [5.61, 9.98, 0.07], "O30": [5.69, 5.47, 7.79], "O31": [7.09, 2.93, 7.93], "O32": [1.32, 0.84, 9.11], "O33": [3.72, 7.37, 7.41], "O34": [8.34, 7.42, 3.87], "O35": [7.58, 5.13, 9.59], "O36": [7.89, 8.66, 1.48], "O37": [6.65, 11.11, 2.4], "O38": [5.49, 1.29, 0.87], "O39": [0.52, 7.61, 2.52], "O40": [2.51, 8.98, 1.06], "O41": [3.1, 2.18, 10.62], "O42": [5.11, 4.01, 11.7], "O43": [0.84, 6.34, 4.96], "O44": [9.68, 4.63, 2.77], "O45": [0.65, 10.22, 2.67], "O46": [10.0, 9.7, 2.61], "O47": [5.34, 10.16, 5.55], "O48": [10.81, 9.16, 6.41], "O49": [1.93, 9.74, 8.71], "O50": [10.05, 4.81, 7.82], "O51": [2.04, 5.76, 11.63], "O52": [7.14, 1.06, 10.08], "O53": [2.51, 4.11, 2.59], "O54": [10.71, 2.78, 1.19], "O55": [10.77, 4.08, 5.16], "O56": [1.33, 8.16, 6.81], "O57": [4.98, 7.26, 4.18], "O58": [8.3, 6.22, 0.66], "O59": [10.3, 7.45, 8.75], "O60": [10.53, 5.27, -0.52], "O61": [3.19, 4.52, 9.29], "O62": [9.31, 2.81, 9.74], "O63": [8.18, 2.91, 4.42], "O64": [10.93, 11.56, 7.61], "O65": [2.87, 2.57, 7.71], "O66": [3.0, 2.61, 5.1], "O67": [12.52, 3.76, 3.04], "O68": [0.62, 3.38, 0.46], "Te69": [6.67, 8.85, 4.73], "Te70": [9.38, 10.82, 1.13], "Te71": [9.65, 7.74, 2.56], "Te72": [0.66, 9.06, 1.11], "Te73": [5.09, 2.16, 10.44], "Te74": [8.06, 4.77, 4.2], "Te75": [10.74, 3.15, 3.32], "Te76": [2.0, 1.42, 6.29], "Te77": [3.09, 9.16, 7.18], "Te78": [2.12, -0.57, 10.08], "Te79": [0.92, 4.69, 1.84], "Te80": [2.96, 6.22, 10.08], "Te81": [5.95, 10.69, 9.18], "Te82": [5.45, 0.39, 5.89], "Te83": [9.3, 8.22, 6.93], "Te84": [7.28, 1.23, 3.2], "Te85": [7.06, 7.59, 0.18], "Te86": [10.67, 11.23, 5.78], "Te87": [1.27, 6.26, 6.94], "Te88": [11.96, 1.75, 0.25], "Te89": [10.88, 2.98, 6.72], "Te90": [5.0, 6.13, 6.02], "Te91": [8.67, 4.44, 11.09], "Te92": [3.6, 7.85, 2.86], "Te93": [8.45, 1.45, 8.8], "Te94": [0.02, 11.86, 3.44], "Te95": [11.26, 5.83, 8.82], "Te96": [3.37, 2.03, 3.28], "Te97": [0.31, 8.09, 4.4], "Te98": [7.46, 4.74, 7.73], "Te99": [5.14, 4.82, 2.17], "Te100": [10.5, 10.14, 9.27], "Te101": [1.91, 2.93, 9.31], "Te102": [4.96, 10.93, 1.55], "K103": [6.97, 8.06, 8.37]}}, "gap_in_hse06_ev": 3.88, "gap_in_r2scan_ev": 3.06, "levels": [{"charges": "+1/0", "above_valence_edge_in_hse06_ev": 2.86, "below_conduction_edge_in_hse06_ev": 1.02, "above_valence_edge_in_r2scan_ev": 2.32, "notes_on_hse06": ["Here a carrier lies mainly on the film's atoms beyond the defect's first neighbours at charge 0, in a trap that the film has anyway or that the defect made."]}], "states_in_hse06": [{"charge": "+1", "unpaired_electrons": 0, "lowest_of_the_charges_tried_at_fermi_levels": "below 2.86 eV", "formation_energy_in_r2scan_ev": -3.16, "correction_included_in_hse06_ev": 0.24, "bonds_of_the_added_K": "O at 2.56, O at 2.57, O at 2.58, O at 2.59, O at 3.00, Te at 3.13 Å", "unpaired_electrons_tried_in_either_method": [0], "starts": {"HSE06": 2, "r²SCAN": 9}, "largest_force_ev_per_angstrom": 0.022, "relaxed_positions_of_atoms_that_moved_over_0.15_angstrom": {"O3": [12.09, 6.24, 6.87], "O4": [8.95, 9.42, 8.44], "O6": [6.36, 0.02, 7.56], "O7": [4.54, 9.73, 8.56], "O16": [11.23, 7.53, 3.99], "O19": [7.01, 4.51, 2.43], "O22": [8.03, 9.47, 6.11], "O23": [4.52, 0.57, 3.77], "O25": [2.67, 8.54, 4.13], "O26": [6.11, 4.84, 4.94], "O29": [5.66, 10.15, 0.04], "O30": [5.74, 5.34, 7.54], "O33": [3.71, 7.46, 7.56], "O34": [8.61, 7.68, 4.24], "O35": [7.65, 5.21, 9.38], "O36": [7.92, 8.62, 1.82], "O39": [0.69, 7.64, 2.5], "O42": [4.89, 4.05, 11.69], "O43": [1.07, 6.39, 4.92], "O46": [10.17, 9.7, 2.64], "O51": [1.89, 5.81, 11.6], "O57": [5.03, 7.19, 4.03], "O59": [10.47, 7.42, 8.63], "Te69": [6.81, 8.92, 4.79], "Te71": [9.79, 7.77, 2.79], "Te73": [4.98, 2.26, 10.51], "Te74": [8.04, 4.7, 4.04], "Te81": [5.93, 10.86, 9.26], "Te85": [7.15, 7.65, 0.45], "Te90": [5.01, 6.11, 5.75], "Te91": [8.68, 4.49, 10.93], "Te92": [3.69, 7.86, 2.74], "Te95": [11.33, 5.75, 8.66], "Te97": [0.56, 8.13, 4.37], "Te98": [7.48, 4.58, 7.59], "K103": [6.07, 7.65, 8.61]}}, {"charge": "0", "unpaired_electrons": 1, "carriers": "some trapped elsewhere in the film", "lowest_of_the_charges_tried_at_fermi_levels": "above 2.86 eV", "formation_energy_in_r2scan_ev": -0.84, "bonds_of_the_added_K": "O at 2.54, O at 2.58, O at 2.59, O at 2.67, O at 2.97, Te at 3.11 Å", "atoms_with_most_spin": [{"atom": "Te98", "spin": 0.41, "from_the_added_atom_angstrom": 3.4, "bonds": "O at 1.88, O at 2.00, O at 2.10, O at 2.29 Å"}, {"atom": "O35", "spin": 0.12, "from_the_added_atom_angstrom": 3.0, "bonds": "Te at 1.91, Te at 2.10, K at 2.97 Å"}], "unpaired_electrons_tried_in_either_method": [1], "starts": {"HSE06": 4, "r²SCAN": 14}, "largest_force_ev_per_angstrom": 0.03, "relaxed_positions_of_atoms_that_moved_over_0.15_angstrom": {"O5": [4.85, 3.01, 3.14], "O6": [6.35, 0.1, 7.48], "O7": [4.67, 9.69, 8.49], "O16": [11.22, 7.59, 4.06], "O19": [7.02, 4.4, 2.4], "O22": [8.0, 9.46, 6.09], "O23": [4.45, 0.53, 3.72], "O25": [2.67, 8.49, 4.1], "O26": [5.98, 4.87, 4.71], "O28": [4.85, 9.36, 2.53], "O29": [5.7, 10.15, -0.03], "O30": [5.81, 5.28, 7.37], "O31": [7.49, 3.07, 7.79], "O33": [3.68, 7.43, 7.64], "O34": [8.6, 7.65, 4.25], "O36": [7.94, 8.66, 1.84], "O42": [4.86, 4.05, 11.66], "O43": [1.03, 6.38, 4.95], "O46": [10.16, 9.72, 2.66], "O51": [1.8, 5.79, 11.62], "O52": [7.08, 1.22, 9.95], "O57": [5.07, 7.31, 4.03], "O58": [8.42, 6.24, 0.8], "O61": [3.0, 4.55, 9.29], "Te71": [9.81, 7.79, 2.82], "Te73": [4.98, 2.3, 10.43], "Te74": [7.99, 4.68, 4.08], "Te80": [2.78, 6.22, 10.12], "Te81": [5.97, 10.91, 9.18], "Te85": [7.22, 7.65, 0.48], "Te90": [5.01, 6.07, 5.76], "Te92": [3.75, 7.86, 2.72], "Te96": [3.25, 1.93, 3.25], "Te97": [0.58, 8.14, 4.37], "Te98": [7.77, 4.91, 7.48], "Te99": [5.12, 4.68, 2.23], "K103": [5.98, 7.48, 8.71]}}]}